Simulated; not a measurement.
{"formula": "Pb2(AsF6)(HF2)F2", "space_group": "P-1", "property": "electric field gradients and quadrupole couplings", "method": {"name": "r²SCAN+rVV10", "program": "dft", "known_error": "In our tests on 74 crystals, 83 quadrupole couplings of various elements lay typically 10% from the measured ones, and within 25% four times in five, though small ones can be far off."}, "notes": ["The gradients are for atoms at rest. Vzz is the tensor's principal value of largest size. A coupling is the size of eQVzz/h, for the isotope's tabulated quadrupole moment Q (Stone, IAEA, INDC(NDS)-0833, 2021). A site's number counts its element's sites in the structure's order.", "Spin–orbit coupling is left out, which can move the gradients at and beside Pb. In our tests it moved some heavy elements' by next to nothing, and Bi's in Bi₂Se₃ by over half.", "We haven't compared a gradient at Pb with measurement, so the known error doesn't cover it.", "Our tests had no ²H.", "The remaining notes are on the crystal's structure and ground state.", "Without spin–orbit coupling, the gap in r²SCAN+rVV10 of a halide of Tl or Pb is typically about 10% too narrow."], "caution": "Some of these results are doubtful; see the notes after them.", "structure": {"cell": {"a": 4.566, "b": 4.736, "c": 8.879, "alpha": 86.21, "beta": 76.53, "gamma": 81.61}, "sites": [["Pb", "2i", 0.3288, 0.5296, 0.3137], ["As", "1a", 0, 0, 0], ["H", "1f", 0.5, 0, 0.5], ["F", "2i", 0.0743, 0.1092, 0.1692], ["F", "2i", 0.161, 0.2824, 0.8932], ["F", "2i", 0.2133, 0.52, 0.5823], ["F", "2i", 0.3487, 0.7849, 0.9617], ["F", "2i", 0.3969, 0.0264, 0.3942]], "relaxed_in": "r²SCAN+rVV10", "starting_structure": "a calculated one from the Open Quantum Materials Database"}, "values": {"sites": {"Pb": {"Vzz_1e21_V_per_m2": -18.3, "asymmetry": 0.65}, "As": {"Vzz_1e21_V_per_m2": 0.81, "asymmetry": 0.78, "Vzz_axis": "at 43° to its shortest bond (to F)", "isotope": "75As", "quadrupole_coupling_size_MHz": 6.07, "highest_NQR_line_MHz": 3.33}, "H": {"Vzz_1e21_V_per_m2": 0.87, "asymmetry": 0.23, "isotope": "2H", "quadrupole_coupling_size_MHz": 0.06, "highest_NQR_line_MHz": 0.049}, "F1": {"Vzz_1e21_V_per_m2": 19.3, "asymmetry": 0.08}, "F2": {"Vzz_1e21_V_per_m2": 19.6, "asymmetry": 0.05}, "F3": {"Vzz_1e21_V_per_m2": -5.39, "asymmetry": 0.2}, "F4": {"Vzz_1e21_V_per_m2": 19.5, "asymmetry": 0.11}, "F5": {"Vzz_1e21_V_per_m2": 8.9, "asymmetry": 0.91}}}, "ground_state": {"method": "r²SCAN+rVV10", "program": "dft", "energy_above_hull_meV_per_atom": 0, "magnetic_order": "none"}, "notes_on_the_results": {"notes": ["By Löwdin's projections, As's p orbital along the axis of Vzz holds 0.56 electrons, and the two across it 0.57 each on average. These counts move charge from anions to cations, so they compare only between sites with like neighbours, and to about 0.03 electron. In our tests an imbalance of under 0.2 electron followed the gradient poorly.", "Where the asymmetry is near 1, Vzz's sign and axis say little."]}, "run_times": {"this_property": ["r²SCAN+rVV10 single point with electric field gradients (14 atoms, 240 k-points): 12 s on 16 vCPUs (Intel Xeon).", "r²SCAN+rVV10 single point (14 atoms, 240 k-points): 16 s on 16 vCPUs (Intel Xeon).", "Together these used 7.5 vCPU-minutes."]}}